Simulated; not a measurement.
{"formula": "AgAuF4", "space_group": "I4/mcm", "property": "spin–orbit splittings at the band edges", "method": {"name": "r²SCAN with spin–orbit coupling", "program": "dft", "known_error": "In our tests on 11 semiconductors with no atom heavier than tellurium, r²SCAN's split-off energies were typically 5% under the measured ones (in Carrier and Wei, arXiv:cond-mat/0403409), while its gaps are usually too narrow, and its spin splittings have had only one test against measurement (Sakano et al., arXiv:1205.3005)."}, "notes": ["The bands, and so the gap, were made self-consistent with spin–orbit coupling, with no atom moved.", "The crystal has an inversion, which with time reversal keeps every level twofold, so no band's spins are split.", "The remaining notes are on the crystal's structure and ground state.", "r²SCAN puts Cu's and Ag's filled d levels too high, so such a compound's gap is typically 1 to 2 eV too narrow, and can close."], "values": {"r²SCAN_gap_without_the_coupling_eV": 1.28, "r²SCAN_gap_with_the_coupling_eV": 1.25, "valence_top_at": "Γ", "conduction_bottom_at": "Γ", "valence_spin_splitting_meV": 0, "valence_spin_splitting_coefficient_α_eV_Å": 0, "conduction_spin_splitting_meV": 0, "conduction_spin_splitting_coefficient_α_eV_Å": 0}, "structure": {"cell": {"a": 5.731, "c": 10.746}, "sites": [["Ag", "4a", 0, 0, 0.25], ["Au", "4d", 0, 0.5, 0], ["F", "16l", 0.1709, 0.6709, 0.1277]], "relaxed_in": "r²SCAN", "starting_structure": "a measured one from the Crystallography Open Database"}, "ground_state": {"method": "r²SCAN", "program": "dft", "energy_above_hull_meV_per_atom": 0, "magnetic_order": "none"}, "notes_on_the_results": {"notes": ["Without the coupling, neither edge is a threefold level that lies clear of the other bands, so no split-off energy is given."]}, "run_times": {"this_property": ["r²SCAN+SOC single point with band energies (12 atoms, 75 k-points, with a search for the band edges): 69 s on 16 vCPUs (AMD EPYC)."]}}